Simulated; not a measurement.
{"formula": "Ca4MnO5", "space_group": "I4/m", "property": "magnetic ordering temperature, exchange couplings and magnons", "method": {"name": "r²SCAN+U (U = 1.7 eV on Mn) fit to collinear orders' energies, with a classical Monte Carlo", "program": "The DFT code and UppASD 6.0.2", "known_error": "On oxides and fluorides with a U it was mostly too low, and came within a quarter of the measured ordering temperature for 7 of 9 in our first test but only 1 of 11 in a second, where it gave 0.1 to 2 times the measured one, and it was far too high for a ferromagnetic iodide."}, "notes": ["The couplings are from the energies of collinear orders, with the relaxed crystal held. 16 runs were made, in cells of up to 40 atoms. The k-meshes have 18 to 50 points.", "The magnons are from linear spin-wave theory without anisotropy.", "The Curie–Weiss temperature is much rougher than an ordering temperature, and can have the wrong sign where couplings compete.", "A coupling's neighbours are the number of such pairs that an atom of its first site has, on average.", "With the same couplings, quantum spins S would have mean-field and Curie–Weiss temperatures (S + 1)/S times as large as these classical ones.", "With a U the couplings and magnons may still be too strong. Classical spins order too low, which can hide that in the temperature.", "The remaining notes are on the crystal's structure and ground state.", "In our tests on oxides of divalent Mn or Ni, the gap in r²SCAN with a U was mostly too narrow, by up to 1.8 eV.", "r²SCAN+U can choose the wrong magnetic order, or give one to a crystal that really has none."], "caution": "Some of these results are doubtful; see the notes after them.", "structure": {"cell": {"a": 7.456, "c": 4.746}, "sites": [["Ca", "8h", 0.2027, 0.3994, 0], ["Mn", "2a", 0, 0, 0], ["O", "2b", 0, 0, 0.5], ["O", "8h", 0.0959, 0.7076, 0]], "relaxed_in": "r²SCAN+U (U = 1.7 eV on Mn)", "starting_structure": "a calculated one from the Alexandria database"}, "values": {"neel_temperature_K": null, "mean_field_temperature_K": 40, "curie_weiss_temperature_K": -41, "model_keeps_the_order": true, "magnon_bandwidth_meV": 4.2, "fastest_magnon_speed_km_per_s": 3.0, "slowest_magnon_speed_km_per_s": 0.39, "mean_spins_with_what_they_induce_μB": {"Mn": 5.0}, "chief_couplings": [{"pair": "Mn–Mn", "distance_Å": 4.75, "neighbours": 2, "spins": "opposed", "J_meV": -5.13}, {"pair": "Mn–Mn", "distance_Å": 5.78, "neighbours": 8, "spins": "half opposed", "J_meV": -0.01}, {"pair": "Mn–Mn", "distance_Å": 7.46, "neighbours": 4, "spins": "opposed", "J_meV": -0.04}, {"pair": "Mn–Mn", "distance_Å": 8.84, "neighbours": 8, "spins": "parallel", "J_meV": 0.0}]}, "ground_state": {"method": "r²SCAN+U", "program": "dft", "energy_above_hull_meV_per_atom": 16, "magnetic_order": "antiferromagnetic"}, "notes_on_the_results": {"notes": ["They are fitted to E = −Σ J e·e over pairs of unit vectors, so a positive J favours parallel spins. There are 5 couplings, out to 8.9 Å, which take in those of longer bonds. Of the couplings, 1 is too small to tell from none, and taken as none. The fit misses the energies by 0.01 meV per spin, where those energies span 10 meV per spin.", "All of one atom's couplings add up to: Mn +10.4 meV. In such a sum each counts as positive where it favours this order. In the model, parallel spins lie 10 meV per spin above this order, with the structure held.", "In the model this order is stable against every small turn, so no spiral, canting or other order lies lower.", "In a classical Monte Carlo (UppASD) it orders at 6.5 K, against 40 K in mean field. Its couplings of over a twentieth of the strongest join the spins only into chains. The Monte Carlo's figure then rests on what little holds the order together, and on the shape of the sample that was simulated, so it isn't given as a value. Whether and where the real crystal orders would also depend on quantum fluctuations and on the anisotropy, which is left out."]}, "run_times": {"this_property": ["r²SCAN+U single point, 12 runs (spin-polarised): from 9 s to 19 s (both of those: 40 atoms, 3×3×3 k-mesh) on 16 vCPUs (AMD EPYC), summing to 2.6 min.", "r²SCAN+U single point, 4 runs (20 atoms, spin-polarised): from 16 s (45 k-points) to 25 s (50 k-points) on 4 vCPUs (AMD EPYC), summing to 80 s.", "UppASD, classical Heisenberg Monte Carlo temperature scan with the model's ground state and spin waves (4 spins and 44 couplings per cell, supercells of some thousands of spins): 46 s on 16 vCPUs (AMD EPYC).", "Together these used 59 vCPU-minutes."]}}